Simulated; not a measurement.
{"formula": "CrPaTe4", "space_group": "C2/m", "property": "relaxed structure and formation energy", "method": {"name": "r²SCAN+rVV10", "program": "dft", "known_error": "On compounds of Pa to Cm in our tests, with or without rVV10, it missed over 50 measured formation enthalpies by 0.07 to 0.08 eV per atom and 147 volumes by 2.2% on average. Its competing phases and elements may have used any of our builds. Put on one zero, their energies agreed within 0.13 meV per atom in nine of ten, but about one magnetic run in fifty ended in another state."}, "notes": ["A learned potential took the relaxation's first steps, and DFT finished it. No distortion of lower symmetry was looked for, except any that an order of spins or orbitals brings, so the crystal may be unstable against one.", "The values with spin–orbit coupling rest on a further run, with no atom moved and the spins started along c. All the others leave it out. With Pa to Cm we haven't tested the coupling's effect on the formation energy against measurement, and it can differ much between functionals and between programs.", "The hull is built from a list of measured and predicted phases of these elements, in the same method. Most of those were relaxed by a learned potential and then loosely by DFT, which in a few left the potential's cell as it was.", "In our tests the cohesive energies of 22 transition metals missed by 0.4 eV per atom on average, and a compound carries its elements' errors in proportion.", "In our tests the cohesive energies of Th to Cm missed by up to 1 eV per atom.", "A label such as Te1 counts that element's sites, in the structure's order.", "Our list of phases has no other structure of this formula, so none was compared.", "Few compounds of Pa have been made, so a missing competing phase is likelier than usual.", "Protactinium has no stable isotope, so this crystal is radioactive.", "Its gap is called direct or indirect in the zone of the magnetic cell, which is twice as large as the crystal's primitive cell and folds its bands.", "Without a U, the gap in r²SCAN+rVV10 of a compound with moments on an open d shell can be several times too narrow.", "With spin–orbit coupling a gap in r²SCAN+rVV10 is usually too narrow, so it needn't be nearer the real one than the gap without.", "r²SCAN+rVV10 can choose the wrong magnetic order, or give one to a crystal that really has none."], "values": {"formation_energy_eV_per_atom": -0.692, "energy_above_hull_meV_per_atom": 53, "cohesive_energy_eV_per_atom": 4.13, "band_gap_eV": 0.91, "gap_is_direct": false, "least_direct_gap_eV": 0.96, "density_g_per_cm3": 6.81, "volume_Å3_per_atom": 32.25, "magnetic_order": "antiferromagnetic", "kind_of_order_is_decided_in_this_method": true, "net_moment_μB_per_formula_unit": 0.0, "formation_energy_with_spin_orbit_eV_per_atom": -0.709, "band_gap_with_spin_orbit_eV": 0.73, "dimensions_of_bonding": 2, "is_polar": false, "nearest_neighbours_Å": {"Cr–Te": 2.8, "Pa–Te": 2.96}, "neighbours": {"Cr": "6 Te (2 at 2.80 and 4 at 2.83 Å) [CrTe₆ octahedron, angles 84 to 96°]", "Pa": "6 Te (2 at 2.96 and 4 at 3.00 Å) [PaTe₆ octahedron]", "Te1": "1 Cr at 2.80 Å and 2 Pa at 3.00 Å", "Te2": "2 Cr at 2.83 Å and 1 Pa at 2.96 Å"}, "shortest_distances_of_other_pairs_Å": {"Cr–Pa": 4.0}, "lowest_mixture_of_other_formulas": [{"formula": "Pa2Te5", "space_group": "C2/m", "share_of_atoms": 0.583, "formation_energy_eV_per_atom": -0.952, "structure_is_by_analogy": true}, {"formula": "Cr2Te3", "space_group": "P-31c", "share_of_atoms": 0.417, "formation_energy_eV_per_atom": -0.454, "structure_is_from": "the Materials Project"}], "energy_above_that_mixture_meV_per_atom": 53}, "structure": {"cell": {"a": 15.298, "b": 4.167, "c": 6.826, "beta": 117.19}, "sites": [["Cr", "2a", 0, 0, 0], ["Pa", "2d", 0, 0.5, 0.5], ["Te", "4i", 0.1303, 0, 0.8151], ["Te", "4i", 0.3788, 0, 0.7353]], "relaxed_in": "r²SCAN+rVV10", "before_relaxation": {"source": "a calculated one from the Alexandria database", "space_group": "C2/m", "cell": {"a": 15.951, "b": 4.176, "c": 6.82, "beta": 114.97}, "sites": [["Cr", "2a", 0, 0, 0], ["Pa", "2d", 0, 0.5, 0.5], ["Te", "4i", 0.1241, 0, 0.8062], ["Te", "4i", 0.3867, 0, 0.7514]]}}, "notes_on_the_results": {"notes": ["Through its 6 Te, Cr shares edges with 2 Cr and 4 Pa. Through its 6 Te, Pa shares edges with 4 Cr and 2 Pa.", "The strongest bonds, judged by their lengths, form layers, and the shortest contact between those is Te–Te at 3.96 Å.", "The formation energy is relative to antiferromagnetic bcc Cr, tetragonal Pa and trigonal Te."]}, "run_times": {"relaxation_and_ground_state": ["The learned potential PET-OMat, first guess at the structure, which DFT may not use (6 atoms): 7 s on 4 vCPUs (AMD EPYC).", "r²SCAN+rVV10 single point, 10 runs (spin-polarised): from 17 s (6 atoms, 60 k-points, light settings) to 33 s (12 atoms, 30 k-points, light settings) on 4 vCPUs (Intel Xeon), summing to 4.0 min.", "r²SCAN+rVV10 single point, 4 runs (spin-polarised): from 5 s (12 atoms, 32 k-points, light settings) to 17 s (6 atoms, 192 k-points) on 16 vCPUs, summing to 48 s.", "r²SCAN+rVV10 relaxation, 4 runs (spin-polarised): from 15 s (6 atoms, 96 k-points, 8 steps) to 53 s (12 atoms, 120 k-points, 4 steps) on 16 vCPUs (Intel Xeon), summing to 1.8 min.", "r²SCAN+rVV10 single point with band energies, 4 runs (12 atoms, spin-polarised): from 11 s (120 k-points, bands at 10 k-points) to 55 s (120 k-points, bands at 132 k-points) on 16 vCPUs, summing to 93 s.", "r²SCAN+rVV10+SOC single point with band energies, 2 runs (12 atoms, 36 k-points): 35 s (bands at 12 k-points) and 44 s (with a search for the band edges over many further k-points) on 16 vCPUs (Intel Xeon).", "Together these used 1.7 vCPU-hours."]}}